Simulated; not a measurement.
{"material": "β-Al₀.₇₅Ga₁.₂₅O₃/β-In₀.₂₅Ga₁.₇₅O₃ on β-Al₀.₇₅In₀.₂₅GaO₃(−201)", "family": "junctions of β-Ga₂O₃'s alloys", "design": {"substrate": "beta-Al0.75In0.25GaO3", "face": "-201", "first": "beta-Al0.75Ga1.25O3", "second": "beta-In0.25Ga1.75O3"}, "junction": "β-Al₀.₇₅Ga₁.₂₅O₃/β-In₀.₂₅Ga₁.₇₅O₃ on β-Al₀.₇₅In₀.₂₅GaO₃(−201)", "structure": "β-gallia", "substrate": "β-Al₀.₇₅In₀.₂₅GaO₃", "face": "(−201)", "method": {"program": "dft", "version": "0.2.0 for most permittivities and relaxations of superlattices", "settings": "PAW at 520 eV. Each layer is relaxed in r²SCAN as a strained bulk crystal. Its band edges are those of a dielectric-dependent hybrid, which is PBE0 with its share of exact exchange set once to the inverse of the layer's electronic permittivity in r²SCAN. r²SCAN adds the shifts from a finer k-mesh and from spin–orbit coupling. The potentials at the atoms of an r²SCAN superlattice line up the two layers, whose middles are held while the interfaces relax, and the barriers are the mean of its two interfaces'."}, "check_against_measurements": {"summary": "The barrier for electrons was compared with 10 measured junctions of β-(Al,Ga)₂O₃ on β-Ga₂O₃ (Bhuiyan et al., 2020, 2021 and 2023; Wakabayashi et al., 2018), each a valence offset from photoemission plus measured gaps, with up to 52% Al, which was rounded to eighths. Its mean error was 0.07 eV in a value and 0.12 eV in a change between two junctions, but nine of the ten come from one laboratory and are uncertain by 0.15 to 0.2 eV, and four are on (100), which isn't offered here since its calculated value depends by up to 0.2 eV on where the alloy's cell is cut. The barrier for holes, on which the type of alignment rests, failed its check, and the face's effect, alloys with In or more Al, other substrates and the gaps are unchecked.", "properties": {"barrier for electrons": {"bar": "met", "least_change_taken_as_resolved": "0.2 eV"}}, "failed": {"barrier for holes": "an error in a change of 0.133 eV, against a bar of 0.06 and 0.125 for predicting no change"}}, "warnings": "An alloy is one small ordered cell, the interfaces are undoped, and the atoms don't vibrate. Whether a layer could be grown, or would relax its strain, separate or take another structure, is untested.", "definitions": "The barrier for electrons is the second layer's conduction edge less the first's, and that for holes is the first's valence edge less the second's. Of the four methods, the last is the result, and the only one that the check against measurements speaks of. The substrate only sets the lattice in the plane. Strain is positive under tension, against a lattice that in an alloy is interpolated linearly between calculated ones.", "barriers_from_the_first_layer_into_the_second_eV": {"r²SCAN": {"electrons": -0.536, "holes": -0.057}, "HSE06": {"electrons": -0.511, "holes": -0.065}, "dielectric-dependent hybrid": {"electrons": -0.61, "holes": -0.232}, "that hybrid with spin–orbit coupling": {"electrons": -0.609, "holes": -0.232}}, "calculated_alignment": "straddling (type I)", "layers": [{"material": "β-Al₀.₇₅Ga₁.₂₅O₃", "is_an_ordered_model_of_an_alloy": true, "strains_along_the_cell_vectors_in_the_plane_percent": [1.77, 1.54], "principal_strains_in_the_plane_percent": [1.54, 1.77], "strain_along_the_growth_percent": -1.24, "mean_bonds_A": {"Al–O": 1.954, "Ga–O": 2.005, "Ga–O in tetrahedra": 1.852}, "electronic_permittivity_r2scan": 3.48, "share_of_exact_exchange": 0.288, "orbitals_of_the_edges_r2scan": {"valence": {"O 2p": 0.984, "Ga 3d": 0.01}, "conduction": {"O 2s": 0.305, "O 2p": 0.051, "Al 3s": 0.138, "Ga 4s": 0.497, "Ga 4p": 0.007}}, "gap_eV": {"r²SCAN": 3.458, "HSE06": 4.584, "dielectric-dependent hybrid": 5.709, "that hybrid with spin–orbit coupling": 5.709}, "structure_before_relaxing_A": {"symbols": ["O", "O", "O", "O", "O", "O", "O", "O", "O", "O", "O", "O", "Al", "Al", "Al", "Ga", "Ga", "Ga", "Ga", "Ga"], "cell": [[14.788229, 0.0, 0.0], [0.0, 3.037, 0.0], [3.352097, 0.0, 4.587529]], "positions": [[3.285769, 0.0, 0.995494], [10.679883, 1.5185, 0.995494], [13.085632, 0.0, 1.009256], [5.691518, 1.5185, 1.009256], [8.223267, 0.0, 1.215695], [15.617381, 1.5185, 1.215695], [9.917059, 0.0, 3.371834], [2.522944, 1.5185, 3.371834], [5.054693, 0.0, 3.578273], [12.448808, 1.5185, 3.578273], [14.854557, 0.0, 3.592035], [7.460443, 1.5185, 3.592035], [5.04811, 0.0, 0.027525], [12.442225, 1.5185, 0.027525], [13.092215, 0.0, 4.560004], [5.698101, 1.5185, 4.560004], [14.747845, 0.0, 1.766199], [7.353731, 1.5185, 1.766199], [3.39248, 0.0, 2.82133], [10.786595, 1.5185, 2.82133]]}, "structure_after_relaxing_A": {"symbols": ["O", "O", "O", "O", "O", "O", "O", "O", "O", "O", "O", "O", "Al", "Al", "Al", "Ga", "Ga", "Ga", "Ga", "Ga"], "cell": [[14.788229, 0.0, 0.0], [0.0, 3.037, 0.0], [3.448428, 0.0, 4.575543]], "positions": [[3.378568, 0.0, 0.98902], [10.72289, 1.5185, 0.97697], [13.071056, 0.0, 0.95161], [5.747486, 1.5185, 0.943773], [8.314244, 0.0, 1.165546], [15.626305, 1.5185, 1.20295], [9.96939, 0.0, 3.401766], [2.515808, 1.5185, 3.406837], [5.108008, 0.0, 3.570193], [12.538925, 1.5185, 3.620805], [14.886334, 0.0, 3.612711], [7.577616, 1.5185, 3.585928], [5.069191, 0.0, 0.014549], [12.396616, 1.5185, 0.017872], [13.209132, 0.0, 4.565986], [5.811574, 1.5185, 4.55812], [14.730579, 0.0, 1.745739], [7.418535, 1.5185, 1.718047], [3.411834, 0.0, 2.857453], [10.862478, 1.5185, 2.849551]]}}, {"material": "β-In₀.₂₅Ga₁.₇₅O₃", "is_an_ordered_model_of_an_alloy": true, "strains_along_the_cell_vectors_in_the_plane_percent": [-1.38, -1.59], "principal_strains_in_the_plane_percent": [-1.59, -1.38], "strain_along_the_growth_percent": 1.33, "mean_bonds_A": {"In–O": 2.132, "Ga–O": 1.998, "Ga–O in tetrahedra": 1.841}, "electronic_permittivity_r2scan": 3.8, "share_of_exact_exchange": 0.263, "orbitals_of_the_edges_r2scan": {"valence": {"O 2p": 0.982, "Ga 4p": 0.005, "Ga 3d": 0.007}, "conduction": {"O 2s": 0.311, "O 2p": 0.015, "In 5s": 0.106, "Ga 4s": 0.551, "Ga 4p": 0.015}}, "gap_eV": {"r²SCAN": 2.865, "HSE06": 4.008, "dielectric-dependent hybrid": 4.867, "that hybrid with spin–orbit coupling": 4.867}, "structure_before_relaxing_A": {"symbols": ["O", "O", "O", "O", "O", "O", "O", "O", "O", "O", "O", "O", "In", "Ga", "Ga", "Ga", "Ga", "Ga", "Ga", "Ga"], "cell": [[14.788229, 0.0, 0.0], [0.0, 3.037, 0.0], [3.492574, 0.0, 4.772399]], "positions": [[3.316252, 0.0, 1.035611], [10.710366, 1.5185, 1.035611], [13.116537, 0.0, 1.049928], [5.722423, 1.5185, 1.049928], [8.260494, 0.0, 1.264686], [15.654608, 1.5185, 1.264686], [10.020309, 0.0, 3.507713], [2.626195, 1.5185, 3.507713], [5.164265, 0.0, 3.722471], [12.55838, 1.5185, 3.722471], [14.964551, 0.0, 3.736789], [7.570436, 1.5185, 3.736789], [5.048953, 0.0, 0.028634], [12.443067, 1.5185, 0.028634], [13.231849, 0.0, 4.743765], [5.837735, 1.5185, 4.743765], [14.801929, 0.0, 1.837374], [7.407815, 1.5185, 1.837374], [3.478874, 0.0, 2.935026], [10.872988, 1.5185, 2.935026]]}, "structure_after_relaxing_A": {"symbols": ["O", "O", "O", "O", "O", "O", "O", "O", "O", "O", "O", "O", "In", "Ga", "Ga", "Ga", "Ga", "Ga", "Ga", "Ga"], "cell": [[14.788229, 0.0, 0.0], [0.0, 3.037, 0.0], [3.438833, 0.0, 4.792558]], "positions": [[3.168694, 0.0, 1.075333], [10.733257, 1.5185, 0.993835], [13.078337, -0.0, 1.057968], [5.769679, 1.5185, 1.235075], [8.3101, -0.0, 1.256484], [15.561563, 1.5185, 1.291691], [10.142703, -0.0, 3.424809], [2.555087, 1.5185, 3.531378], [5.011023, -0.0, 3.799339], [12.58802, 1.5185, 3.730447], [14.9369, 0.0, 3.747], [7.425285, 1.5185, 3.712326], [5.083261, -0.0, -0.000768], [12.459524, 1.5185, -0.010312], [13.214458, -0.0, 4.768143], [5.659102, 1.5185, 4.799161], [14.726005, -0.0, 1.88462], [7.46468, 1.5185, 1.860452], [3.391786, -0.0, 2.930533], [10.991154, 1.5185, 2.838058]]}}], "superlattice": {"thicknesses_A": {"β-Al₀.₇₅Ga₁.₂₅O₃": 13.7, "β-In₀.₂₅Ga₁.₇₅O₃": 14.4}, "atoms_held": [1, 4, 7, 10, 13, 16, 19, 22, 25, 28, 31, 34, 37, 40, 43, 46, 49, 52, 55, 58, 61, 64, 67, 70, 73, 76, 79, 82, 85, 88, 91, 94, 97, 100, 103, 106, 109, 112, 115, 118], "structure_before_relaxing_A": {"symbols": ["O", "O", "O", "O", "O", "O", "O", "O", "O", "O", "O", "O", "O", "O", "O", "O", "O", "O", "O", "O", "O", "O", "O", "O", "O", "O", "O", "O", "O", "O", "O", "O", "O", "O", "O", "O", "Al", "Al", "Al", "Al", "Al", "Al", "Al", "Al", "Al", "Ga", "Ga", "Ga", "Ga", "Ga", "Ga", "Ga", "Ga", "Ga", "Ga", "Ga", "Ga", "Ga", "Ga", "Ga", "O", "O", "O", "O", "O", "O", "O", "O", "O", "O", "O", "O", "O", "O", "O", "O", "O", "O", "O", "O", "O", "O", "O", "O", "O", "O", "O", "O", "O", "O", "O", "O", "O", "O", "O", "O", "In", "In", "In", "Ga", "Ga", "Ga", "Ga", "Ga", "Ga", "Ga", "Ga", "Ga", "Ga", "Ga", "Ga", "Ga", "Ga", "Ga", "Ga", "Ga", "Ga", "Ga", "Ga", "Ga"], "cell": [[14.788229, 0.0, 0.0], [0.0, 3.037, 0.0], [5.873554, 0.0, 28.104303]], "positions": [[3.378568, 0.0, 0.98902], [6.826996, 0.0, 5.564563], [10.275424, 0.0, 10.140106], [10.72289, 1.5185, 0.97697], [14.171318, 1.5185, 5.552513], [2.831517, 1.5185, 10.128056], [13.071056, 0.0, 0.95161], [1.731255, 0.0, 5.527153], [5.179683, 0.0, 10.102696], [5.747486, 1.5185, 0.943773], [9.195914, 1.5185, 5.519316], [12.644342, 1.5185, 10.094859], [8.314244, 0.0, 1.165546], [11.762672, 0.0, 5.741089], [15.2111, 0.0, 10.316632], [0.838076, 1.5185, 1.20295], [4.286504, 1.5185, 5.778493], [7.734932, 1.5185, 10.354036], [9.96939, 0.0, 3.401766], [13.417818, 0.0, 7.977309], [16.866246, 0.0, 12.552852], [2.515808, 1.5185, 3.406837], [5.964236, 1.5185, 7.98238], [9.412664, 1.5185, 12.557923], [5.108008, 0.0, 3.570193], [8.556436, 0.0, 8.145736], [12.004864, 0.0, 12.721279], [12.538925, 1.5185, 3.620805], [15.987353, 1.5185, 8.196348], [4.647552, 1.5185, 12.771891], [14.886334, 0.0, 3.612711], [3.546533, 0.0, 8.188254], [6.994961, 0.0, 12.763797], [7.577616, 1.5185, 3.585928], [11.026044, 1.5185, 8.161471], [14.474472, 1.5185, 12.737014], [5.069191, 0.0, 0.014549], [8.517619, 0.0, 4.590092], [11.966047, 0.0, 9.165635], [12.396616, 1.5185, 0.017872], [1.056815, 1.5185, 4.593415], [4.505243, 1.5185, 9.168958], [13.209132, 0.0, 4.565986], [16.65756, 0.0, 9.141529], [5.317759, 0.0, 13.717072], [5.811574, 1.5185, 4.55812], [9.260002, 1.5185, 9.133663], [12.70843, 1.5185, 13.709206], [14.730579, 0.0, 1.745739], [3.390778, 0.0, 6.321282], [6.839206, 0.0, 10.896825], [7.418535, 1.5185, 1.718047], [10.866963, 1.5185, 6.29359], [14.315391, 1.5185, 10.869133], [3.411834, 0.0, 2.857453], [6.860262, 0.0, 7.432996], [10.30869, 0.0, 12.008539], [10.862478, 1.5185, 2.849551], [14.310906, 1.5185, 7.425094], [2.971105, 1.5185, 12.000637], [13.513978, 0.0, 14.801962], [16.952811, 0.0, 19.59452], [5.603415, 0.0, 24.387078], [6.290312, 1.5185, 14.720464], [9.729145, 1.5185, 19.513022], [13.167978, 1.5185, 24.30558], [8.635392, 0.0, 14.784597], [12.074225, 0.0, 19.577155], [15.513058, 0.0, 24.369713], [16.114963, 1.5185, 14.961704], [4.765567, 1.5185, 19.754262], [8.2044, 1.5185, 24.54682], [3.867155, 0.0, 14.983113], [7.305988, 0.0, 19.775671], [10.744821, 0.0, 24.568229], [11.118618, 1.5185, 15.01832], [14.557451, 1.5185, 19.810878], [17.996284, 1.5185, 24.603436], [5.699758, 0.0, 17.151438], [9.138591, 0.0, 21.943996], [12.577424, 0.0, 26.736554], [12.900371, 1.5185, 17.258007], [16.339204, 1.5185, 22.050565], [19.778037, 1.5185, 26.843123], [15.356307, 0.0, 17.525968], [18.79514, 0.0, 22.318526], [7.445744, 0.0, 27.111084], [8.145075, 1.5185, 17.457076], [11.583908, 1.5185, 22.249634], [15.022741, 1.5185, 27.042192], [10.493955, 0.0, 17.473629], [13.932788, 0.0, 22.266187], [17.371621, 0.0, 27.058745], [17.770569, 1.5185, 17.438955], [6.421173, 1.5185, 22.231513], [9.860006, 1.5185, 27.024071], [15.428545, 0.0, 13.725861], [4.079149, 0.0, 18.518419], [7.517982, 0.0, 23.310977], [8.016579, 1.5185, 13.716317], [11.455412, 1.5185, 18.508875], [14.894245, 1.5185, 23.301433], [8.771513, 0.0, 18.494772], [12.210346, 0.0, 23.28733], [15.649179, 0.0, 28.079888], [16.004386, 1.5185, 18.52579], [19.443219, 1.5185, 23.318348], [2.220269, 1.5185, 0.006603], [10.28306, 0.0, 15.611249], [13.721893, 0.0, 20.403807], [17.160726, 0.0, 25.196365], [17.809964, 1.5185, 15.587081], [6.460568, 1.5185, 20.379639], [9.899401, 1.5185, 25.172197], [13.73707, 0.0, 16.657162], [17.175903, 0.0, 21.44972], [5.826507, 0.0, 26.242278], [6.548209, 1.5185, 16.564687], [9.987042, 1.5185, 21.357245], [13.425875, 1.5185, 26.149803]]}, "structure_after_relaxing_A": {"symbols": ["O", "O", "O", "O", "O", "O", "O", "O", "O", "O", "O", "O", "O", "O", "O", "O", "O", "O", "O", "O", "O", "O", "O", "O", "O", "O", "O", "O", "O", "O", "O", "O", "O", "O", "O", "O", "Al", "Al", "Al", "Al", "Al", "Al", "Al", "Al", "Al", "Ga", "Ga", "Ga", "Ga", "Ga", "Ga", "Ga", "Ga", "Ga", "Ga", "Ga", "Ga", "Ga", "Ga", "Ga", "O", "O", "O", "O", "O", "O", "O", "O", "O", "O", "O", "O", "O", "O", "O", "O", "O", "O", "O", "O", "O", "O", "O", "O", "O", "O", "O", "O", "O", "O", "O", "O", "O", "O", "O", "O", "In", "In", "In", "Ga", "Ga", "Ga", "Ga", "Ga", "Ga", "Ga", "Ga", "Ga", "Ga", "Ga", "Ga", "Ga", "Ga", "Ga", "Ga", "Ga", "Ga", "Ga", "Ga", "Ga"], "cell": [[14.788229, 0.0, 0.0], [0.0, 3.037, 0.0], [5.873554, 0.0, 28.104303]], "positions": [[3.365313, -0.0, 0.935946], [6.826996, 0.0, 5.564563], [10.270795, -0.0, 10.126537], [10.76122, 1.5185, 0.946651], [14.171318, 1.5185, 5.552513], [2.843521, 1.5185, 10.086599], [13.091926, -0.0, 0.903566], [1.731255, 0.0, 5.527153], [5.16588, -0.0, 10.117808], [5.733447, 1.5185, 0.895551], [9.195914, 1.5185, 5.519316], [12.617147, 1.5185, 10.080592], [8.259571, -0.0, 1.159766], [11.762672, 0.0, 5.741089], [15.214631, 0.0, 10.336472], [0.850317, 1.5185, 1.186707], [4.286504, 1.5185, 5.778493], [7.728106, 1.5185, 10.355724], [9.96352, -0.0, 3.38384], [13.417818, 0.0, 7.977309], [17.078091, 0.0, 12.47348], [2.519144, 1.5185, 3.395962], [5.964236, 1.5185, 7.98238], [9.450266, 1.5185, 12.535744], [5.096666, -0.0, 3.551612], [8.556436, 0.0, 8.145736], [11.950797, 0.0, 12.790237], [12.529453, 1.5185, 3.615583], [15.987353, 1.5185, 8.196348], [4.734558, 1.5185, 12.816118], [14.882831, -0.0, 3.601003], [3.546533, 0.0, 8.188254], [6.998744, 0.0, 12.773227], [7.566626, 1.5185, 3.583797], [11.026044, 1.5185, 8.161471], [14.302108, 1.5185, 12.693019], [5.061467, -0.0, -0.036224], [8.517619, 0.0, 4.590092], [11.951128, -0.0, 9.14366], [12.426332, 1.5185, -0.041366], [1.056815, 1.5185, 4.593415], [4.503304, 1.5185, 9.141357], [13.206004, -0.0, 4.550044], [16.65756, 0.0, 9.141529], [5.354652, 0.0, 13.778294], [5.801149, 1.5185, 4.543036], [9.260002, 1.5185, 9.133663], [12.590662, 1.5185, 13.803425], [14.740621, -0.0, 1.718952], [3.390778, 0.0, 6.321282], [6.834998, 0.0, 10.910443], [7.379307, 1.5185, 1.713778], [10.866963, 1.5185, 6.29359], [14.282492, 1.5185, 10.835169], [3.399904, -0.0, 2.80878], [6.860262, 0.0, 7.432996], [10.321125, -0.0, 11.987471], [10.859243, 1.5185, 2.820931], [14.310906, 1.5185, 7.425094], [3.144778, 1.5185, 11.923658], [13.523636, 0.0, 14.853154], [16.952811, 0.0, 19.59452], [5.607594, 0.0, 24.399873], [6.260795, 1.5185, 14.758293], [9.729145, 1.5185, 19.513022], [13.152194, 1.5185, 24.354668], [8.621965, 0.0, 14.829692], [12.074225, 0.0, 19.577155], [15.530078, 0.0, 24.351363], [16.145799, 1.5185, 14.978582], [4.765567, 1.5185, 19.754262], [8.239491, 1.5185, 24.558185], [3.931605, 0.0, 14.994187], [7.305988, 0.0, 19.775671], [10.744105, -0.0, 24.552688], [11.108435, 1.5185, 15.038068], [14.557451, 1.5185, 19.810878], [18.004499, 1.5185, 24.605277], [5.716671, 0.0, 17.182748], [9.138591, 0.0, 21.943996], [12.371871, -0.0, 26.828597], [12.902113, 1.5185, 17.272455], [16.339204, 1.5185, 22.050565], [19.732535, 1.5185, 26.864087], [15.372533, 0.0, 17.538674], [18.79514, 0.0, 22.318526], [7.48763, -0.0, 27.047061], [8.163766, 1.5185, 17.460485], [11.583908, 1.5185, 22.249634], [14.930872, 1.5185, 27.011096], [10.501, 0.0, 17.48697], [13.932788, 0.0, 22.266187], [17.366554, -0.0, 27.05472], [17.783621, 1.5185, 17.433988], [6.421173, 1.5185, 22.231513], [10.013466, 1.5185, 27.065877], [15.421459, 0.0, 13.762344], [4.079149, 0.0, 18.518419], [7.528461, 0.0, 23.333106], [7.990328, 1.5185, 13.778315], [11.455412, 1.5185, 18.508875], [14.892398, 1.5185, 23.326693], [8.774702, 0.0, 18.51155], [12.210346, 0.0, 23.28733], [15.617424, -0.0, 28.026147], [16.016895, 1.5185, 18.540124], [19.443219, 1.5185, 23.318348], [2.331044, 1.5185, -0.091637], [10.276426, 0.0, 15.639871], [13.721893, 0.0, 20.403807], [17.165179, -0.0, 25.186839], [17.850393, 1.5185, 15.581862], [6.460568, 1.5185, 20.379639], [9.935408, 1.5185, 25.20214], [13.749533, 0.0, 16.703075], [17.175903, 0.0, 21.44972], [5.803531, -0.0, 26.264823], [6.555768, 1.5185, 16.596917], [9.987042, 1.5185, 21.357245], [13.254644, 1.5185, 26.234048]]}}, "run_times": ["r²SCAN relaxation of a strained layer in the DFT code, 2 runs (20 atoms): 34 s each on 16 vCPUs (AMD EPYC).", "r²SCAN bands and permittivity of a strained layer in the DFT code, 2 runs (20 atoms): 45 to 86 s each on 16 vCPUs (AMD EPYC, Intel Xeon).", "r²SCAN, HSE06, dielectric-dependent hybrid and spin–orbit levels of a strained layer in the DFT code, 2 runs (20 atoms): 83 to 120 s each on 16 vCPUs (AMD EPYC, Intel Xeon).", "r²SCAN relaxation of the superlattice (120 atoms): 75 s on 16 vCPUs (AMD EPYC)."]}